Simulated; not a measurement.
{"series": "Monolayers of SnS's type, with Si and X above, Sn and X below", "what_changes": "the element X", "about": "These values are gathered from the members' own records, and the series may have further members that aren't given here. A pair of members is compared in the methods that have both. The methods disagree on it if two put it in opposite orders, each by more than any stated margin, and it's otherwise too close to tell if one is within that margin. Signs are counted likewise. A percentage is null where the mean size is within the margin. Agreement between methods doesn't show that they're right.", "quantities": [{"quantity": "the size of the polarisation along x, in pC/m", "methods_and_checks": ["Plane-wave PAW DFT in VASP, for free-standing layers with static nuclei, each in its method's own structure. Any values in HSE06 or the RPA are instead single points on the r²SCAN+rVV10 structures. Each layer's type of structure is assumed, and it may never have been made in that form. The layer has two puckered planes, in a rectangular cell of 4 atoms. Its polar shift is the metals' along x (armchair), against the chalcogens that they face across the layer. The barrier is the top of the path over the polar form, with that form's lattice held. A free lattice could instead turn its polar axis by way of the form with the shift along the diagonal, which lies far lower. Polarisations, energies and gaps weren't checked against measurements. r²SCAN+rVV10's polar displacements are 21% off those measured in bulk crystals."], "members": [{"member": "SnSiSe₂ (Si and Se above, Sn and Se below)", "note": "In r²SCAN+rVV10, r²SCAN, PBEsol and LDA another form lies lower. In LDA its energies are single points with 20×20 k-points, which is finer than in most cases. Its own record lists a doubt.", "r²SCAN+rVV10": 495.0, "r²SCAN": 509.0, "PBEsol": 328.0, "LDA": 323.0, "HSE06": 492.0}, {"member": "SnSiS₂ (Si and S above, Sn and S below)", "note": "In r²SCAN+rVV10, r²SCAN, PBEsol and LDA another form lies lower. Its own record lists a doubt.", "r²SCAN+rVV10": 536.0, "r²SCAN": 546.0, "PBEsol": 468.0, "LDA": 438.0, "HSE06": 535.0}, {"member": "SnSiTe₂ (Si and Te above, Sn and Te below)", "note": "In r²SCAN+rVV10, r²SCAN, PBEsol and LDA another form lies lower. In PBEsol and LDA its energies are single points with 20×20 k-points, which is finer than in most cases. Its own record lists a doubt.", "r²SCAN+rVV10": 390.0, "r²SCAN": 430.0, "PBEsol": 300.0, "LDA": 300.0, "HSE06": 384.0}], "agreement": {"margin": 2.0, "all methods": {"on_each_member's_sign": {"agree": 3, "disagree": 0}, "on_each_pair's_order": {"agree": 3, "disagree": 0}}, "r²SCAN against r²SCAN+rVV10": {"on_each_member's_sign": {"agree": 3, "disagree": 0}, "on_each_pair's_order": {"agree": 3, "disagree": 0}, "mean_difference": 21.3, "mean_absolute_difference_as_percent_of_the_mean_size": 4.5, "mean_absolute_difference_in_changes_between_members_as_percent_of_their_mean_size": 20.5}, "PBEsol against r²SCAN+rVV10": {"on_each_member's_sign": {"agree": 3, "disagree": 0}, "on_each_pair's_order": {"agree": 3, "disagree": 0}, "mean_difference": -108.0, "mean_absolute_difference_as_percent_of_the_mean_size": 22.9, "mean_absolute_difference_in_changes_between_members_as_percent_of_their_mean_size": 67.8}, "LDA against r²SCAN+rVV10": {"on_each_member's_sign": {"agree": 3, "disagree": 0}, "on_each_pair's_order": {"agree": 3, "disagree": 0}, "mean_difference": -120.0, "mean_absolute_difference_as_percent_of_the_mean_size": 25.3, "mean_absolute_difference_in_changes_between_members_as_percent_of_their_mean_size": 56.2}, "HSE06 against r²SCAN+rVV10": {"on_each_member's_sign": {"agree": 3, "disagree": 0}, "on_each_pair's_order": {"agree": 3, "disagree": 0}, "mean_difference": -3.33, "mean_absolute_difference_as_percent_of_the_mean_size": 0.7, "mean_absolute_difference_in_changes_between_members_as_percent_of_their_mean_size": 3.4}}}, {"quantity": "the barrier to uniform reversal with the lattice held, in meV per cell", "methods_and_checks": ["Plane-wave PAW DFT in VASP, for free-standing layers with static nuclei, each in its method's own structure. Any values in HSE06 or the RPA are instead single points on the r²SCAN+rVV10 structures. Each layer's type of structure is assumed, and it may never have been made in that form. The layer has two puckered planes, in a rectangular cell of 4 atoms. Its polar shift is the metals' along x (armchair), against the chalcogens that they face across the layer. The barrier is the top of the path over the polar form, with that form's lattice held. A free lattice could instead turn its polar axis by way of the form with the shift along the diagonal, which lies far lower. Polarisations, energies and gaps weren't checked against measurements. r²SCAN+rVV10's polar displacements are 21% off those measured in bulk crystals."], "members": [{"member": "SnSiSe₂ (Si and Se above, Sn and Se below)", "note": "In r²SCAN+rVV10, r²SCAN, PBEsol and LDA another form lies lower. In LDA its energies are single points with 20×20 k-points, which is finer than in most cases. Its own record lists a doubt.", "r²SCAN+rVV10": 620.1, "r²SCAN": 725.51, "PBEsol": 104.17, "LDA": 87.44, "HSE06": 633.97}, {"member": "SnSiS₂ (Si and S above, Sn and S below)", "note": "In r²SCAN+rVV10, r²SCAN, PBEsol and LDA another form lies lower. Its own record lists a doubt.", "r²SCAN+rVV10": 821.62, "r²SCAN": 912.08, "PBEsol": 416.12, "LDA": 306.1, "HSE06": 840.54}, {"member": "SnSiTe₂ (Si and Te above, Sn and Te below)", "note": "In r²SCAN+rVV10, r²SCAN, PBEsol and LDA another form lies lower. In PBEsol and LDA its energies are single points with 20×20 k-points, which is finer than in most cases. Its own record lists a doubt.", "r²SCAN+rVV10": 184.04, "r²SCAN": 340.47, "PBEsol": 40.51, "LDA": 33.26, "HSE06": 198.6}], "agreement": {"margin": 0.5, "all methods": {"on_each_member's_sign": {"agree": 3, "disagree": 0}, "on_each_pair's_order": {"agree": 3, "disagree": 0}}, "r²SCAN against r²SCAN+rVV10": {"on_each_member's_sign": {"agree": 3, "disagree": 0}, "on_each_pair's_order": {"agree": 3, "disagree": 0}, "mean_difference": 117.0, "mean_absolute_difference_as_percent_of_the_mean_size": 21.7, "mean_absolute_difference_in_changes_between_members_as_percent_of_their_mean_size": 10.3}, "PBEsol against r²SCAN+rVV10": {"on_each_member's_sign": {"agree": 3, "disagree": 0}, "on_each_pair's_order": {"agree": 3, "disagree": 0}, "mean_difference": -355.0, "mean_absolute_difference_as_percent_of_the_mean_size": 65.5, "mean_absolute_difference_in_changes_between_members_as_percent_of_their_mean_size": 58.4}, "LDA against r²SCAN+rVV10": {"on_each_member's_sign": {"agree": 3, "disagree": 0}, "on_each_pair's_order": {"agree": 3, "disagree": 0}, "mean_difference": -400.0, "mean_absolute_difference_as_percent_of_the_mean_size": 73.7, "mean_absolute_difference_in_changes_between_members_as_percent_of_their_mean_size": 59.9}, "HSE06 against r²SCAN+rVV10": {"on_each_member's_sign": {"agree": 3, "disagree": 0}, "on_each_pair's_order": {"agree": 3, "disagree": 0}, "mean_difference": 15.8, "mean_absolute_difference_as_percent_of_the_mean_size": 2.9, "mean_absolute_difference_in_changes_between_members_as_percent_of_their_mean_size": 0.8}}}, {"quantity": "the energy with no polar shift over the polar form's, on that form's lattice, in meV per cell", "methods_and_checks": ["Plane-wave PAW DFT in VASP, for free-standing layers with static nuclei, each in its method's own structure. Any values in HSE06 or the RPA are instead single points on the r²SCAN+rVV10 structures. Each layer's type of structure is assumed, and it may never have been made in that form. The layer has two puckered planes, in a rectangular cell of 4 atoms. Its polar shift is the metals' along x (armchair), against the chalcogens that they face across the layer. The barrier is the top of the path over the polar form, with that form's lattice held. A free lattice could instead turn its polar axis by way of the form with the shift along the diagonal, which lies far lower. Polarisations, energies and gaps weren't checked against measurements. r²SCAN+rVV10's polar displacements are 21% off those measured in bulk crystals."], "members": [{"member": "SnSiSe₂ (Si and Se above, Sn and Se below)", "note": "In r²SCAN+rVV10, r²SCAN, PBEsol and LDA another form lies lower. In LDA its energies are single points with 20×20 k-points, which is finer than in most cases. Its own record lists a doubt.", "r²SCAN+rVV10": 711.9, "r²SCAN": 871.91, "PBEsol": 147.55, "LDA": 124.12, "HSE06": 735.69}, {"member": "SnSiS₂ (Si and S above, Sn and S below)", "note": "In r²SCAN+rVV10, r²SCAN, PBEsol and LDA another form lies lower. Its own record lists a doubt.", "r²SCAN+rVV10": 980.66, "r²SCAN": 1129.2, "PBEsol": 453.9, "LDA": 336.8, "HSE06": 998.85}, {"member": "SnSiTe₂ (Si and Te above, Sn and Te below)", "note": "In r²SCAN+rVV10, r²SCAN, PBEsol and LDA another form lies lower. In PBEsol and LDA its energies are single points with 20×20 k-points, which is finer than in most cases. Its own record lists a doubt.", "r²SCAN+rVV10": 240.86, "r²SCAN": 396.54, "PBEsol": 72.09, "LDA": 60.57, "HSE06": 269.83}], "agreement": {"margin": 0.5, "all methods": {"on_each_member's_sign": {"agree": 3, "disagree": 0}, "on_each_pair's_order": {"agree": 3, "disagree": 0}}, "r²SCAN against r²SCAN+rVV10": {"on_each_member's_sign": {"agree": 3, "disagree": 0}, "on_each_pair's_order": {"agree": 3, "disagree": 0}, "mean_difference": 155.0, "mean_absolute_difference_as_percent_of_the_mean_size": 24.0, "mean_absolute_difference_in_changes_between_members_as_percent_of_their_mean_size": 1.6}, "PBEsol against r²SCAN+rVV10": {"on_each_member's_sign": {"agree": 3, "disagree": 0}, "on_each_pair's_order": {"agree": 3, "disagree": 0}, "mean_difference": -420.0, "mean_absolute_difference_as_percent_of_the_mean_size": 65.2, "mean_absolute_difference_in_changes_between_members_as_percent_of_their_mean_size": 53.5}, "LDA against r²SCAN+rVV10": {"on_each_member's_sign": {"agree": 3, "disagree": 0}, "on_each_pair's_order": {"agree": 3, "disagree": 0}, "mean_difference": -471.0, "mean_absolute_difference_as_percent_of_the_mean_size": 73.0, "mean_absolute_difference_in_changes_between_members_as_percent_of_their_mean_size": 62.7}, "HSE06 against r²SCAN+rVV10": {"on_each_member's_sign": {"agree": 3, "disagree": 0}, "on_each_pair's_order": {"agree": 3, "disagree": 0}, "mean_difference": 23.7, "mean_absolute_difference_as_percent_of_the_mean_size": 3.7, "mean_absolute_difference_in_changes_between_members_as_percent_of_their_mean_size": 1.5}}}, {"quantity": "the polar shift along x, in Å", "methods_and_checks": ["Plane-wave PAW DFT in VASP, for free-standing layers with static nuclei, each in its method's own structure. Any values in HSE06 or the RPA are instead single points on the r²SCAN+rVV10 structures. Each layer's type of structure is assumed, and it may never have been made in that form. The layer has two puckered planes, in a rectangular cell of 4 atoms. Its polar shift is the metals' along x (armchair), against the chalcogens that they face across the layer. The barrier is the top of the path over the polar form, with that form's lattice held. A free lattice could instead turn its polar axis by way of the form with the shift along the diagonal, which lies far lower. Polarisations, energies and gaps weren't checked against measurements. r²SCAN+rVV10's polar displacements are 21% off those measured in bulk crystals."], "members": [{"member": "SnSiSe₂ (Si and Se above, Sn and Se below)", "note": "In r²SCAN+rVV10, r²SCAN, PBEsol and LDA another form lies lower. In LDA its energies are single points with 20×20 k-points, which is finer than in most cases. Its own record lists a doubt.", "r²SCAN+rVV10": 0.638, "r²SCAN": 0.702, "PBEsol": 0.34, "LDA": 0.32}, {"member": "SnSiS₂ (Si and S above, Sn and S below)", "note": "In r²SCAN+rVV10, r²SCAN, PBEsol and LDA another form lies lower. Its own record lists a doubt.", "r²SCAN+rVV10": 0.719, "r²SCAN": 0.776, "PBEsol": 0.533, "LDA": 0.471}, {"member": "SnSiTe₂ (Si and Te above, Sn and Te below)", "note": "In r²SCAN+rVV10, r²SCAN, PBEsol and LDA another form lies lower. In PBEsol and LDA its energies are single points with 20×20 k-points, which is finer than in most cases. Its own record lists a doubt.", "r²SCAN+rVV10": 0.413, "r²SCAN": 0.507, "PBEsol": 0.272, "LDA": 0.258}], "agreement": {"margin": 0.01, "all methods": {"on_each_member's_sign": {"agree": 3, "disagree": 0}, "on_each_pair's_order": {"agree": 3, "disagree": 0}}, "r²SCAN against r²SCAN+rVV10": {"on_each_member's_sign": {"agree": 3, "disagree": 0}, "on_each_pair's_order": {"agree": 3, "disagree": 0}, "mean_difference": 0.0717, "mean_absolute_difference_as_percent_of_the_mean_size": 12.1, "mean_absolute_difference_in_changes_between_members_as_percent_of_their_mean_size": 12.1}, "PBEsol against r²SCAN+rVV10": {"on_each_member's_sign": {"agree": 3, "disagree": 0}, "on_each_pair's_order": {"agree": 3, "disagree": 0}, "mean_difference": -0.208, "mean_absolute_difference_as_percent_of_the_mean_size": 35.3, "mean_absolute_difference_in_changes_between_members_as_percent_of_their_mean_size": 51.3}, "LDA against r²SCAN+rVV10": {"on_each_member's_sign": {"agree": 3, "disagree": 0}, "on_each_pair's_order": {"agree": 3, "disagree": 0}, "mean_difference": -0.24, "mean_absolute_difference_as_percent_of_the_mean_size": 40.7, "mean_absolute_difference_in_changes_between_members_as_percent_of_their_mean_size": 53.3}}}, {"quantity": "the gap, in eV", "methods_and_checks": ["Plane-wave PAW DFT in VASP, for free-standing layers with static nuclei, each in its method's own structure. Any values in HSE06 or the RPA are instead single points on the r²SCAN+rVV10 structures. Each layer's type of structure is assumed, and it may never have been made in that form. The layer has two puckered planes, in a rectangular cell of 4 atoms. Its polar shift is the metals' along x (armchair), against the chalcogens that they face across the layer. The barrier is the top of the path over the polar form, with that form's lattice held. A free lattice could instead turn its polar axis by way of the form with the shift along the diagonal, which lies far lower. Polarisations, energies and gaps weren't checked against measurements. r²SCAN+rVV10's polar displacements are 21% off those measured in bulk crystals."], "members": [{"member": "SnSiSe₂ (Si and Se above, Sn and Se below)", "note": "In r²SCAN+rVV10, r²SCAN, PBEsol and LDA another form lies lower. In LDA its energies are single points with 20×20 k-points, which is finer than in most cases. Its own record lists a doubt.", "r²SCAN+rVV10": 1.058, "r²SCAN": 1.193, "PBEsol": 0.524, "PBEsol with spin–orbit coupling": 0.472, "LDA": 0.503, "HSE06": 1.351}, {"member": "SnSiS₂ (Si and S above, Sn and S below)", "note": "In r²SCAN+rVV10, r²SCAN, PBEsol and LDA another form lies lower. Its own record lists a doubt.", "r²SCAN+rVV10": 1.182, "r²SCAN": 1.223, "PBEsol": 0.736, "PBEsol with spin–orbit coupling": 0.724, "LDA": 0.736, "HSE06": 1.549}, {"member": "SnSiTe₂ (Si and Te above, Sn and Te below)", "note": "In r²SCAN+rVV10, r²SCAN, PBEsol and LDA another form lies lower. In PBEsol and LDA its energies are single points with 20×20 k-points, which is finer than in most cases. Its own record lists a doubt.", "r²SCAN+rVV10": 0.748, "r²SCAN": 0.849, "PBEsol": 0.522, "PBEsol with spin–orbit coupling": 0.437, "LDA": 0.496, "HSE06": 0.951}], "agreement": {"margin": 0.02, "all methods": {"on_each_member's_sign": {"agree": 3, "disagree": 0}, "on_each_pair's_order": {"agree": 2, "disagree": 0, "too_close_to_tell": 1}}, "r²SCAN against r²SCAN+rVV10": {"on_each_member's_sign": {"agree": 3, "disagree": 0}, "on_each_pair's_order": {"agree": 3, "disagree": 0}, "mean_difference": 0.0923, "mean_absolute_difference_as_percent_of_the_mean_size": 9.3, "mean_absolute_difference_in_changes_between_members_as_percent_of_their_mean_size": 21.7}, "PBEsol against r²SCAN+rVV10": {"on_each_member's_sign": {"agree": 3, "disagree": 0}, "on_each_pair's_order": {"agree": 2, "disagree": 0, "too_close_to_tell": 1}, "mean_difference": -0.402, "mean_absolute_difference_as_percent_of_the_mean_size": 40.4, "mean_absolute_difference_in_changes_between_members_as_percent_of_their_mean_size": 71.0}, "PBEsol with spin–orbit coupling against r²SCAN+rVV10": {"on_each_member's_sign": {"agree": 3, "disagree": 0}, "on_each_pair's_order": {"agree": 3, "disagree": 0}, "mean_difference": -0.452, "mean_absolute_difference_as_percent_of_the_mean_size": 45.3, "mean_absolute_difference_in_changes_between_members_as_percent_of_their_mean_size": 63.4}, "LDA against r²SCAN+rVV10": {"on_each_member's_sign": {"agree": 3, "disagree": 0}, "on_each_pair's_order": {"agree": 2, "disagree": 0, "too_close_to_tell": 1}, "mean_difference": -0.418, "mean_absolute_difference_as_percent_of_the_mean_size": 41.9, "mean_absolute_difference_in_changes_between_members_as_percent_of_their_mean_size": 69.8}, "HSE06 against r²SCAN+rVV10": {"on_each_member's_sign": {"agree": 3, "disagree": 0}, "on_each_pair's_order": {"agree": 3, "disagree": 0}, "mean_difference": 0.288, "mean_absolute_difference_as_percent_of_the_mean_size": 28.9, "mean_absolute_difference_in_changes_between_members_as_percent_of_their_mean_size": 37.8}}}]}